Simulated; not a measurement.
{"formula": "C8H14N2O7", "space_group": "P-1", "property": "orbital make-up of the electronic states", "method": {"name": "r²SCAN+rVV10, with Löwdin's projections of the states", "program": "our DFT code", "known_error": "In our tests on 61 crystals, our DFT code and VASP agreed within 0.05 eV on a centre and 1 point on a share nine times in ten, but another choice of orbitals often changes a share by 10 to 60% of itself, and typically moves a centre by 0.1 eV, or by 0.3 for an early metal's d and 0.7 for a metal's p."}, "notes": ["Our DFT code projects the states on free atoms' orbitals, made orthogonal by Löwdin's method, and our own script averages over energy, so counts and shares are approximate.", "A shell's centre is the mean energy of the middle 80% of its filled states, over all its element's atoms, and its marks are the means around their 10% and 90% points. Its count includes its share of the bonds, so a formally empty shell has one too.", "Energies are from the valence-band top, and states are counted down to −12 eV. A shell may have gaps between its marks, so its centre is a mean and needn't be a level. Weight in a distant band can pull a mark far out, and the centre too.", "The shares of the highest filled and the lowest empty state are means over any states that are degenerate with them. Those within 0.3 eV can differ, since a flatter band nearby can outweigh that state.", "The rest of the states lies in shells that aren't named, such as most elements' outer s, or in no orbital, as between the atoms.", "The remaining notes are on the crystal's structure and ground state.", "In a crystal of molecules, the gap in r²SCAN+rVV10 was typically 35 to 45% narrower than by G₀W₀ in our tests."], "caution": "Some of these results are doubtful; see the notes after them.", "structure": {"cell": {"a": 7.204, "b": 7.552, "c": 10.054, "alpha": 88.03, "beta": 71.32, "gamma": 81.2}, "sites": [["C", "2i", 0.1151, 0.1399, 0.3432], ["C", "2i", 0.1633, 0.1949, 0.8471], ["C", "2i", 0.1928, 0.3017, 0.3677], ["C", "2i", 0.2117, 0.3796, 0.8699], ["C", "2i", 0.2702, 0.5034, 0.4876], ["C", "2i", 0.2797, 0.4252, 0.2758], ["C", "2i", 0.3203, 0.8955, 0.7385], ["C", "2i", 0.3613, 0.0726, 0.7828], ["H", "2i", 0.0438, 0.8516, 0.6024], ["H", "2i", 0.0931, 0.7918, 0.1887], ["H", "2i", 0.0858, 0.1441, 0.9505], ["H", "2i", 0.14, 0.1228, 0.2314], ["H", "2i", 0.1326, 0.2921, 0.5938], ["H", "2i", 0.1728, 0.6328, 0.8239], ["H", "2i", 0.1904, 0.0198, 0.3786], ["H", "2i", 0.2882, 0.5779, 0.5711], ["H", "2i", 0.2911, 0.8023, -0.0116], ["H", "2i", 0.3081, 0.4362, 0.1641], ["H", "2i", 0.3954, 0.6584, 0.3196], ["H", "2i", 0.4392, 0.7326, 0.0696], ["H", "2i", 0.4364, 0.0463, 0.862], ["H", "2i", 0.4975, 0.105, 0.5793], ["O", "2i", 0.05, 0.1972, 0.7556], ["O", "2i", 0.1239, 0.5109, 0.8142], ["O", "2i", 0.2259, 0.805, 0.8404], ["O", "2i", 0.3136, 0.8094, 0.0795], ["O", "2i", 0.328, 0.3973, 0.9333], ["O", "2i", 0.3757, 0.853, 0.6124], ["O", "2i", 0.4814, 0.1613, 0.6691], ["N", "2i", 0.1885, 0.3549, 0.4989], ["N", "2i", 0.3257, 0.5483, 0.3532]], "relaxed_in": "r²SCAN+rVV10", "starting_structure": "a measured one from the Crystallography Open Database"}, "values": {"filled_shells": {"C 2p": {"electrons_per_atom": 2.5, "centre_eV": -5.31, "lower_mark_eV": -9.3, "upper_mark_eV": -1.1}, "H 1s": {"electrons_per_atom": 0.5, "centre_eV": -6.31, "lower_mark_eV": -10.2, "upper_mark_eV": -3.0}, "O 2p": {"electrons_per_atom": 4.8, "centre_eV": -3.63, "lower_mark_eV": -8.1, "upper_mark_eV": -0.8}, "N 2p": {"electrons_per_atom": 3.6, "centre_eV": -6.18, "lower_mark_eV": -10.8, "upper_mark_eV": -2.3}}, "shares_within_0.3_eV_of_the_valence_band_top_percent": {"C 2p": 82, "O 2p": 9, "H 1s": 5, "N 2p": 4, "the rest": 1}, "shares_within_0.3_eV_of_the_conduction_band_bottom_percent": {"C 2p": 53, "O 2p": 18, "N 2p": 17, "H 1s": 4, "the rest": 7}, "shares_of_the_highest_filled_state_percent": {"C 2p": 85, "O 2p": 5, "N 2p": 4, "H 1s": 4, "the rest": 1}, "shares_of_the_lowest_empty_state_percent": {"C 2p": 53, "N 2p": 30, "O 2p": 7, "H 1s": 3, "the rest": 7}}, "ground_state": {"method": "r²SCAN+rVV10", "program": "our DFT code", "energy_above_hull_meV_per_atom": 153, "magnetic_order": "none"}, "notes_on_the_results": {"notes": ["What a shell has below the lowest energy that is counted, as in the 2s bands of N, O and F, is left out, so its count can be short. That limit may run through a band here, so the marks and centres of H 1s and N 2p may depend on it."]}, "run_times": {"this_property": ["Our DFT code, r²SCAN+rVV10 single point with density of states (62 atoms, 48 k-points, 432-point k-mesh for the density of states): 3.5 min on 16 vCPUs (Intel Xeon)."]}}